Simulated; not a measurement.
{"subject": "A step of wet etching: the Si–C bond of Si(OSiH₃)(OH)₂–CH₃, attacked in water by peracetic acid, as an oxidant, with 3 further water molecules", "context": "The cluster is a free molecule that stands for one site of a low-k organosilicate, with no lattice to hold it. The etchant is met in mixtures of HF, H₂O₂ and acetic acid. Clusters and etchants are crossed systematically, so this needn't be a workable etch, and one step's rate isn't a film's etch rate.", "cluster_smiles": "O[Si:1](O)(O[SiH3])[CH3:2]", "etchant_smiles": "[OH:3][O:4]C(C)=O", "numbered_atoms": "1 is the centre, 2 leaves it, and 3 or an atom like it attacks, and parts from 4. Protons on N, O, S and halogens are free to move, so the names are of the starting forms.", "total_charge": 0, "method": {"search": "A learned potential (OrbMol-v2), with a correction for the solvent that we fitted to DFT, searched at random for the complexes, intermediates and saddles, with protons passing directly or by way of the other molecules. It kept only paths on which the named etchant breaks the named bond, though a water may bind the centre too, and which leave the cluster's other bonds whole. So an attack by another of the molecules, on another bond or on a capping group may be faster. Most of that search ran on a quicker network that we taught to copy the potential, which then refined the lowest. All structures are closed shells, so no path by way of radicals, or of the solid's own electrons and holes, was searched.", "structures_and_vibrations": "B3LYP-D4 in PySCF, in a C-PCM continuum of water with SMD's radii (but at least 2 Å for metals), then converged the lowest candidates, followed each saddle downhill to both its ends by relaxations in short steps, and gave the vibrations, by differences of its forces. Its basis is def2-SVP on H to F, and def2-TZVP on heavier atoms without the main groups' f functions, with diffuse functions on N, chalcogens and halogens. Every structure, vibration and energy here is from DFT or beyond. ", "energies": "Final energies are single points by PySCF, in the def2-TZVPD basis with density fitting, in SMD's continuum of water at 25 °C, with SMD18's radii for Br and I and at least 2 Å for each metal. Elements past Kr have def2's scalar-relativistic core potentials, and there is no other relativity, no spin–orbit coupling and no counterpoise correction. The second continuum is C-PCM, with 1.2 times the van der Waals radii (1.32 Å for H, and at least 2.4 Å for metals) and no surface tensions. The values in a vacuum are on the same structures. There most ions with two or more negative charges don't bind their last electrons, which only the basis holds in. CCSD(T) is a composite estimate of its basis limit in a vacuum, with ωB97M-V's solvation energy added: Hartree–Fock in quadruple zeta, MP2's correlation extrapolated from triple and quadruple zeta (both by PySCF), and Psi4's DLPNO-CCSD(T) less its local MP2 in triple zeta, with its normal cut-offs, but for a tight one on pairs and looser ones on triples. The bases are jun-cc-pV(n+d)Z for H, B to F and Al to Cl, cc-pwCVnZ for the d block, and aug-cc-pwCVnZ less its highest diffuse shell for the heavier p block, with core potentials from Cu on. The d block's outer cores and the heavier p block's d shells are correlated, and other cores are frozen. On 14 small reactions of ours, the local approximation was 0.014 eV (0.6% of their mean size) from canonical CCSD(T) on average, and at most 0.04 eV (3%), and bound every complex a little too weakly.", "charges_and_bond_orders": "Charges, Wiberg's bond orders (both in intrinsic atomic orbitals) and frontier levels are ωB97M-V's in SMD. Atoms are numbered by their lines in that point's own structure, and angles are in degrees.", "free_energies": "A free energy adds to each method's energy the zero-point and thermal terms of a rigid rotor and harmonic oscillator, with Grimme's free-rotor entropy for soft modes, at 1 mol/L. Each state is the lowest arrangement that was found for it, with no symmetry number or entropy of conformers, so values are for one bond. Changes of conformer and of hydrogen bonds, the moves of protons away from an intermediate's centre or within the reactants' and products' complexes, and a metal's uptake of water are all taken to be fast.", "barriers_and_rates": "The barrier is the largest rise in free energy along the path, from the separate reactants, their complex, or any intermediate that is reached before that rise's top. B3LYP-D4, with estimated thermal terms, judges which minima off the path are so reached. But where such a minimum seemed deep enough to raise the barrier, and its way in lay within about 30 kJ/mol of that top, ωB97M-V at 25 °C settles it for all methods. Every method's barrier is along the path that is lowest by ωB97M-V, which needn't be its own lowest. Rates are Eyring's, with no tunnelling or recrossing. The continuum is that of pure water at 25 °C at every temperature, which is a rough stand-in for a hot or concentrated bath, and its own entropy is counted in the energy. Bringing molecules together costs a gas's entropy here, so a barrier from the separate reactants probably grows too fast with temperature, by roughly 15 kJ/mol in 100 K, and these rates give no reliable activation energy."}, "known_errors": "These calculations missed their check against measurements, in every method. On 31 measured rates of molecules in water, ωB97M-V's barriers are 13 kJ/mol (17%) off on average, which is over a hundredfold in rate. It orders 49 of 53 clearly different pairs of molecules' rates rightly, but its differences are about as far off as the measured ones are large. Against 19 etch rates of Si, Ge and their compounds, each taken as one site's barrier, it's 27 kJ/mol (30%) off, and orders only 16 of 21 clear pairs rightly, so it doesn't predict selectivities. Its 22 activation energies are 30 kJ/mol (51%) too low on average. No molecule tested an oxidation, fluoride's attack on Si, or any bond of Si or Ge but Si–O, and nothing tested HfO₂, ZrO₂, a low-k film or any III–V compound but AlN. In our oxidations by peroxides, ωB97M-V is on average 14 kJ/mol (about 12% of the barrier) above CCSD(T) at 100 highest saddles whose O–O is over 1.7 Å, by up to 49, but on average level with it at 292 shorter ones. So a barrier with a long O–O is probably too high, and its choice between two mechanisms with unlike O–O lengths is unreliable. The products' complex is the lowest oxidised form that was found, which may lie further steps beyond the last saddle. In our own tests, three new searches in place of the one, with an earlier and less thorough way of following them up, moved 102 barriers by 4 kJ/mol (6%) on average, 13 of them by over 10, and by at most 26. Converging and vibrating the structures again in a triple-zeta basis on every atom moved 21 smaller cases' barriers by 1.2 kJ/mol (1.4%) on average, and by at most 4. The forces leave out the grid's response. Adding it, on a finer grid, moved 34 structures' free energies by 0.3 kJ/mol on average (0.4% of a typical barrier), and by at most 3.", "separate_reactants": {"about": "The zero of every level is the cluster alone at 1 mol/L, and the etchant together with its waters at 1 mol/L, each in the continuum.", "cluster": {"centre": "Si2", "centre's_charge": 1.86, "centre's_neighbours": [{"atoms": "Si2–C1", "group": "CH₃, which leaves", "length_ang": 1.839, "bond_order": 0.8, "charge": -0.94}, {"atoms": "Si2–O3", "group": "OH", "length_ang": 1.648, "bond_order": 0.75, "charge": -0.91, "hydrogen_bonds_accepted": 0, "angle_from_the_leaving_atom": 107}, {"atoms": "Si2–O4", "group": "OH", "length_ang": 1.653, "bond_order": 0.74, "charge": -0.92, "hydrogen_bonds_accepted": 0, "angle_from_the_leaving_atom": 114}, {"atoms": "Si2–O5", "group": "O(Si)", "length_ang": 1.635, "bond_order": 0.72, "charge": -1.02, "hydrogen_bonds_accepted": 0, "angle_from_the_leaving_atom": 112}], "highest_filled_eV": -10.98, "lowest_empty_eV": 0.73}, "etchant_with_its_waters": {"molecules": "C₂H₄O₃ + 3 H₂O", "highest_filled_eV": -11.032}}, "mechanism": "oxidation in several steps", "lowest_path_found": [{"point": "the reactants' complex", "molecules": "Si₂CH₈O₃ + C₂H₄O₃ + 3 H₂O", "free_energy_at_25_C_kJ_per_mol": {"ωB97M-V": 18.2, "PBE0-D3(BJ)": 14.1, "r²SCAN-D4": 13.4, "LC-ωPBE-D3(BJ)": 18.7, "ωB97M-V in C-PCM": 25.9}, "energy_without_thermal_terms_by_ωB97M-V_kJ_per_mol": -45.9, "centre": "Si2", "centre's_charge": 1.83, "centre's_neighbours": [{"atoms": "Si2–C6", "group": "CH₃, which leaves", "length_ang": 1.839, "bond_order": 0.82, "charge": -0.93}, {"atoms": "Si2–O1", "group": "OH", "length_ang": 1.659, "bond_order": 0.71, "charge": -0.89, "hydrogen_bonds_accepted": 1, "angle_from_the_leaving_atom": 112}, {"atoms": "Si2–O3", "group": "OH", "length_ang": 1.648, "bond_order": 0.75, "charge": -0.91, "hydrogen_bonds_accepted": 1, "angle_from_the_leaving_atom": 108}, {"atoms": "Si2–O4", "group": "O(Si)", "length_ang": 1.634, "bond_order": 0.73, "charge": -1.01, "hydrogen_bonds_accepted": 0, "angle_from_the_leaving_atom": 112}]}, {"point": "saddle 1", "what": "Between the two ends of its descents, Si2–O7 forms, H15 moves from O13 to O1, H28 moves from O7 to O12, H29 moves from O14 to O13 and H31 moves from O12 to O14.", "unstable_mode_per_cm": "100i", "that_mode_mostly_changes": ["Si2–O7"], "free_energy_at_25_C_kJ_per_mol": {"ωB97M-V": 103.4, "PBE0-D3(BJ)": 103.1, "r²SCAN-D4": 90.7, "LC-ωPBE-D3(BJ)": 105.8, "ωB97M-V in C-PCM": 113.0}, "energy_without_thermal_terms_by_ωB97M-V_kJ_per_mol": 38.0, "centre": "Si2", "centre's_charge": 1.78, "centre's_neighbours": [{"atoms": "Si2–C6", "group": "CH₃, which leaves", "length_ang": 1.853, "bond_order": 0.8, "charge": -0.92}, {"atoms": "Si2–O1", "group": "OH", "length_ang": 1.735, "bond_order": 0.58, "charge": -0.85, "hydrogen_bonds_accepted": 1, "angle_from_the_leaving_atom": 106}, {"atoms": "Si2–O3", "group": "OH", "length_ang": 1.646, "bond_order": 0.77, "charge": -0.92, "hydrogen_bonds_accepted": 0, "angle_from_the_leaving_atom": 119}, {"atoms": "Si2–O4", "group": "O(Si)", "length_ang": 1.652, "bond_order": 0.7, "charge": -1.01, "hydrogen_bonds_accepted": 0, "angle_from_the_leaving_atom": 116}, {"atoms": "Si2–O7", "group": "O(O)", "length_ang": 2.337, "bond_order": 0.2, "charge": -0.55, "hydrogen_bonds_accepted": 1, "angle_from_the_leaving_atom": 87}], "other_changing_bonds": [{"atoms": "O1–H15", "length_ang": 1.459, "bond_order": 0.23}, {"atoms": "O13–H15", "length_ang": 1.056, "bond_order": 0.6}, {"atoms": "O13–H29", "length_ang": 1.062, "bond_order": 0.59}, {"atoms": "O14–H29", "length_ang": 1.44, "bond_order": 0.24}]}, {"point": "intermediate 1", "what": "an adduct", "molecules": "Si₂C₃H₁₂O₆ + 3 H₂O", "free_energy_at_25_C_kJ_per_mol": {"ωB97M-V": 61.5, "PBE0-D3(BJ)": 64.3, "r²SCAN-D4": 57.8, "LC-ωPBE-D3(BJ)": 65.0, "ωB97M-V in C-PCM": 64.3}, "energy_without_thermal_terms_by_ωB97M-V_kJ_per_mol": -1.9, "centre": "Si2", "centre's_charge": 1.77, "centre's_neighbours": [{"atoms": "Si2–C6", "group": "CH₃, which leaves", "length_ang": 1.865, "bond_order": 0.78, "charge": -0.92}, {"atoms": "Si2–O1", "group": "OH₂", "length_ang": 1.938, "bond_order": 0.37, "charge": -0.72, "hydrogen_bonds_accepted": 0, "angle_from_the_leaving_atom": 91}, {"atoms": "Si2–O3", "group": "OH", "length_ang": 1.674, "bond_order": 0.71, "charge": -0.88, "hydrogen_bonds_accepted": 1, "angle_from_the_leaving_atom": 120}, {"atoms": "Si2–O4", "group": "O(Si)", "length_ang": 1.65, "bond_order": 0.7, "charge": -1.01, "hydrogen_bonds_accepted": 0, "angle_from_the_leaving_atom": 122}, {"atoms": "Si2–O7", "group": "O(O)", "length_ang": 1.832, "bond_order": 0.5, "charge": -0.54, "hydrogen_bonds_accepted": 0, "angle_from_the_leaving_atom": 89}]}, {"point": "saddle 2", "what": "Between the two ends of its descents, C6–O7 forms, Si2–C6 breaks, O7–O8 breaks, H23 moves from O3 to O12, H27 moves from O12 to O14 and H32 moves from O14 to O11.", "unstable_mode_per_cm": "520i", "that_mode_mostly_changes": ["O7–O8", "C6–O7"], "free_energy_at_25_C_kJ_per_mol": {"ωB97M-V": 161.4, "PBE0-D3(BJ)": 138.2, "r²SCAN-D4": 95.7, "LC-ωPBE-D3(BJ)": 183.9, "ωB97M-V in C-PCM": 168.9}, "energy_without_thermal_terms_by_ωB97M-V_kJ_per_mol": 97.5, "centre": "Si2", "centre's_charge": 1.83, "centre's_neighbours": [{"atoms": "Si2–C6", "group": "CH₃, which leaves", "length_ang": 2.037, "bond_order": 0.49, "charge": -0.76}, {"atoms": "Si2–O1", "group": "OH", "length_ang": 1.659, "bond_order": 0.73, "charge": -0.91, "hydrogen_bonds_accepted": 0, "angle_from_the_leaving_atom": 92}, {"atoms": "Si2–O3", "group": "OH₂", "length_ang": 1.816, "bond_order": 0.47, "charge": -0.71, "hydrogen_bonds_accepted": 0, "angle_from_the_leaving_atom": 169}, {"atoms": "Si2–O4", "group": "O(Si)", "length_ang": 1.646, "bond_order": 0.68, "charge": -1.02, "hydrogen_bonds_accepted": 0, "angle_from_the_leaving_atom": 97}, {"atoms": "Si2–O7", "group": "O(O)", "length_ang": 1.668, "bond_order": 0.68, "charge": -0.53, "hydrogen_bonds_accepted": 0, "angle_from_the_leaving_atom": 72}], "other_changing_bonds": [{"atoms": "O3–H23", "length_ang": 1.021, "bond_order": 0.66}, {"atoms": "C6–O7", "length_ang": 2.202, "bond_order": 0.28}, {"atoms": "O7–O8", "length_ang": 1.756, "bond_order": 0.59}, {"atoms": "O12–H23", "length_ang": 1.561, "bond_order": 0.17}], "other_imaginary_modes_counted_as_real_per_cm": ["13i"]}, {"point": "the products' complex", "molecules": "Si₂CH₈O₄ + C₂H₄O₂ + 3 H₂O", "free_energy_at_25_C_kJ_per_mol": {"ωB97M-V": -319.8, "PBE0-D3(BJ)": -319.1, "r²SCAN-D4": -316.4, "LC-ωPBE-D3(BJ)": -319.8, "ωB97M-V in C-PCM": -319.4}, "energy_without_thermal_terms_by_ωB97M-V_kJ_per_mol": -386.2, "centre": "Si2", "centre's_charge": 1.94, "centre's_neighbours": [{"atoms": "Si2–C6", "group": "CH₃(O), which leaves", "length_ang": 2.747, "bond_order": 0, "charge": -0.21}, {"atoms": "Si2–O1", "group": "OH", "length_ang": 1.634, "bond_order": 0.74, "charge": -0.91, "hydrogen_bonds_accepted": 1}, {"atoms": "Si2–O3", "group": "OH", "length_ang": 1.624, "bond_order": 0.79, "charge": -0.93, "hydrogen_bonds_accepted": 0}, {"atoms": "Si2–O4", "group": "O(Si)", "length_ang": 1.619, "bond_order": 0.74, "charge": -1.01, "hydrogen_bonds_accepted": 0}, {"atoms": "Si2–O7", "group": "O(C)", "length_ang": 1.647, "bond_order": 0.69, "charge": -0.74, "hydrogen_bonds_accepted": 1}], "imaginary_modes_counted_as_real_per_cm": ["12i"]}], "barrier": {"at_25_C_kJ_per_mol": {"ωB97M-V": 161.4, "PBE0-D3(BJ)": 138.2, "r²SCAN-D4": 95.7, "LC-ωPBE-D3(BJ)": 183.9, "ωB97M-V in C-PCM": 168.9}, "range_over_the_methods_kJ_per_mol": 88.2, "that_range_as_percent_of_ωB97M-V's_barrier": 55, "by_ωB97M-V_it_runs": "from the separate reactants to saddle 2", "its_parts_by_ωB97M-V_kJ_per_mol": {"energy_in_a_vacuum": 92.8, "the_continuum": 4.7, "zero_point_energy": 7.0, "thermal_enthalpy": -2.2, "minus_T_times_entropy": 59.1}, "the_same_rise_by_the_structures'_B3LYP-D4_kJ_per_mol": 131.3}, "rates": [{"celsius": 25, "barrier_by_ωB97M-V_kJ_per_mol": 161.4, "log10_of_the_rate_per_second_with_1_mol_per_L_of_etchant": {"ωB97M-V": -15.5, "PBE0-D3(BJ)": -11.4, "r²SCAN-D4": -4.0, "LC-ωPBE-D3(BJ)": -19.4, "ωB97M-V in C-PCM": -16.8}, "log10_of_the_dilute_rate_constant_from_the_separate_reactants_by_ωB97M-V_L_per_mol_s": -15.5}, {"celsius": 80, "barrier_by_ωB97M-V_kJ_per_mol": 172.3, "log10_of_the_rate_per_second_with_1_mol_per_L_of_etchant": {"ωB97M-V": -12.6, "PBE0-D3(BJ)": -9.2, "r²SCAN-D4": -2.9, "LC-ωPBE-D3(BJ)": -15.9, "ωB97M-V in C-PCM": -13.7}}], "net_reaction": {"about": "That bond's reaction with the neutral reagent, between separate molecules in the continuum with no explicit water, each at 1 mol/L but for water, which is pure. The path's own products may differ from these, as by taking up water. Against eight measured equilibria, ωB97M-V's net reactions are 28 kJ/mol (109%) too favourable for the four in which HF replaces a borate's OH, and 6 (47%) off on average for the rest.", "smiles": "CC(=O)OO + C[Si](O)(O)O[SiH3] >> CC(=O)O + CO[Si](O)(O)O[SiH3]", "free_energy_at_25_C_kJ_per_mol": {"ωB97M-V": -330.2, "PBE0-D3(BJ)": -321.6, "r²SCAN-D4": -317.3, "LC-ωPBE-D3(BJ)": -330.5, "CCSD(T)": -337.2, "ωB97M-V in C-PCM": -329.9}, "energy_without_thermal_terms_by_ωB97M-V_kJ_per_mol": -338.1}, "other_saddles_or_held_points": {"about": "These are the structures' own B3LYP-D4 energies, with no thermal terms, above the reactants' complex. None is on the paths above.", "list": [{"between": ["the reactants' complex", "an adduct"], "is_a_saddle": true, "energy_kJ_per_mol": 75.4, "changing_bonds_ang": ["Si–O 2.36"]}, {"between": ["the products' complex", "a side reaction's product"], "is_a_saddle": true, "energy_kJ_per_mol": 128.3, "changing_bonds_ang": ["Si–C 2.04", "O–H 1.47", "C–O 2.22", "O–O 1.72", "O–H 1.05"]}]}, "starts_in_the_search": 5982, "doubts": ["Some of these results are doubtful; see the notes after them."], "series": ["Si–CH₃, with OH or OSiH₃ on the centre, in which what changes is the number of OSiH₃ groups on the centre", "Si(OSiH₃)(OH)₂–CH₃ with each etchant"], "structures_ang": {"the separate cluster": ["C -0.397 -0.706 -1.971", "Si 0.187 -0.639 -0.228", "O 1.637 -1.423 -0.179", "O -0.876 -1.294 0.856", "O 0.368 0.902 0.288", "Si 0.000 2.008 1.450", "H -0.552 -1.749 -2.290", "H -1.351 -0.166 -2.078", "H 0.341 -0.245 -2.646", "H 2.095 -1.509 0.671", "H -1.137 -2.221 0.750", "H 0.542 1.575 2.761", "H 0.614 3.298 1.059", "H -1.471 2.168 1.558"], "the reactants' complex": ["O -0.089 -1.003 -0.938", "Si 0.992 -0.008 -1.709", "O 1.488 1.178 -0.679", "O 0.147 0.647 -2.945", "Si -1.270 1.220 -3.552", "C 2.475 -0.919 -2.302", "O -2.313 -0.043 0.130", "O -2.285 -0.785 1.352", "C -1.697 -0.120 2.373", "C -1.709 -0.953 3.617", "O -1.219 0.990 2.266", "O 2.258 0.140 1.807", "O -0.489 2.725 0.233", "O 0.948 -2.186 1.215", "H 0.256 -1.506 -0.143", "H 0.783 1.809 -0.356", "H -1.015 1.719 -4.923", "H -2.282 0.137 -3.592", "H -1.773 2.328 -2.702", "H 3.008 -1.374 -1.452", "H 2.186 -1.722 -2.998", "H 3.170 -0.240 -2.820", "H 2.086 0.572 0.939", "H -0.675 -1.281 3.810", "H -2.032 -0.324 4.459", "H -2.357 -1.832 3.520", "H -1.493 -0.398 -0.335", "H 3.222 0.064 1.866", "H -1.154 2.858 -0.460", "H -0.899 2.096 0.867", "H 1.447 -1.402 1.557", "H 0.284 -2.385 1.892"], "saddle 1": ["O 1.523 -2.396 -0.290", "Si 0.462 -1.053 -0.575", "O -0.249 -1.222 0.899", "O 1.640 0.087 -0.777", "Si 1.954 1.503 -1.551", "C -0.509 -1.496 -2.090", "O -0.696 0.976 -0.570", "O -2.081 1.117 -0.923", "C -2.947 0.666 -0.023", "C -4.368 0.905 -0.441", "O -2.617 0.122 1.025", "O 0.160 1.781 1.840", "O 2.643 -2.054 1.934", "O 2.315 0.337 2.591", "H 2.189 -2.246 1.000", "H -1.039 -0.651 1.029", "H 1.700 2.676 -0.684", "H 3.403 1.486 -1.881", "H 1.194 1.628 -2.817", "H -0.292 -0.794 -2.909", "H -0.274 -2.516 -2.432", "H -1.589 -1.444 -1.883", "H 0.430 2.707 1.744", "H -4.901 -0.058 -0.441", "H -4.846 1.555 0.309", "H -4.435 1.372 -1.431", "H 2.191 -2.553 -0.974", "H -0.240 1.533 0.957", "H 2.475 -1.040 2.205", "H 2.211 -2.618 2.599", "H 1.511 0.835 2.263", "H 3.080 0.854 2.295"], "intermediate 1": ["O 1.353 -1.397 0.372", "Si 0.304 0.149 -0.141", "O -0.205 0.180 1.453", "O -0.478 -0.886 -1.162", "Si -1.411 -1.054 -2.494", "C 1.847 1.064 -0.653", "O -0.689 1.611 -0.624", "O -2.105 1.373 -0.761", "C -2.829 1.679 0.329", "C -4.296 1.570 0.047", "O -2.333 2.002 1.394", "O 2.282 -2.741 -1.740", "O 3.322 -1.006 2.102", "O 1.576 0.495 3.540", "H 2.118 -1.269 1.011", "H -0.847 0.898 1.624", "H -1.340 0.140 -3.371", "H -0.910 -2.229 -3.252", "H -2.821 -1.304 -2.109", "H 2.302 0.548 -1.514", "H 1.660 2.109 -0.938", "H 2.584 1.049 0.165", "H 2.566 -2.111 -2.422", "H -4.771 1.001 0.859", "H -4.718 2.588 0.050", "H -4.494 1.096 -0.922", "H 1.704 -1.907 -0.412", "H 1.568 -3.247 -2.160", "H 2.804 -0.450 2.740", "H 3.553 -1.811 2.590", "H 0.912 0.423 2.812", "H 1.796 1.438 3.588"], "saddle 2": ["O 2.357 -1.493 1.663", "Si 1.561 -0.316 0.806", "O -0.061 -0.923 1.351", "O 1.310 1.109 1.590", "Si 1.149 2.736 1.489", "C 3.266 0.241 -0.159", "O 1.276 -0.417 -0.835", "O -0.308 -0.933 -1.388", "C -0.937 -0.018 -2.068", "C -0.280 1.302 -2.351", "O -2.092 -0.277 -2.452", "O -2.197 0.499 1.123", "O -1.244 -3.133 0.703", "O -3.266 -1.586 -0.346", "H 1.835 -1.981 2.317", "H -0.414 -1.833 1.065", "H 2.181 3.314 0.594", "H 1.300 3.302 2.849", "H -0.194 3.080 0.958", "H 3.774 -0.568 -0.693", "H 3.187 1.141 -0.777", "H 3.814 0.478 0.771", "H -0.857 -0.288 1.275", "H -0.909 1.886 -3.034", "H -0.161 1.851 -1.405", "H 0.722 1.158 -2.775", "H -2.729 -0.165 0.622", "H -2.082 1.247 0.516", "H -0.818 -3.640 -0.005", "H -2.032 -2.711 0.281", "H -4.199 -1.819 -0.463", "H -2.953 -1.243 -1.219"], "the products' complex": ["O 0.001 -1.230 -0.743", "Si 1.393 -0.851 0.024", "O 1.587 -1.620 1.441", "O 2.635 -1.276 -0.923", "Si 3.515 -0.949 -2.280", "C 2.296 1.574 0.947", "O 1.347 0.784 0.221", "O -2.808 1.525 0.162", "C -2.906 0.418 0.854", "C -4.070 0.371 1.797", "O -2.093 -0.510 0.758", "O -0.696 -1.689 2.877", "O -0.696 1.953 -1.218", "O -0.504 0.006 -3.199", "H -0.829 -0.924 -0.290", "H 0.789 -1.675 2.035", "H 4.243 -2.180 -2.658", "H 4.477 0.142 -1.994", "H 2.608 -0.536 -3.380", "H 1.958 2.618 0.920", "H 3.293 1.505 0.484", "H 2.358 1.239 1.994", "H -0.672 1.384 -2.023", "H -4.968 0.793 1.323", "H -3.829 0.999 2.671", "H -4.253 -0.657 2.133", "H -0.989 -2.591 3.078", "H -1.344 -1.350 2.221", "H 0.068 1.631 -0.684", "H -1.947 1.601 -0.405", "H -0.283 -0.575 -2.438", "H 0.320 0.070 -3.706"]}, "notes_on_the_results": {"doubts": ["The structures' own method gives a barrier 30 kJ/mol lower, so ωB97M-V's own saddle may lie elsewhere."]}, "run_times": ["search by a learned potential (OrbMol-v2) plus a model of solvation (32 atoms): 884 s on 32 vCPUs (AMD EPYC).", "convergence of saddles, with the descents to their ends, by B3LYP-D4 in C-PCM water, in PySCF, 4 runs (32 atoms): 1,092 to 2,295 s each on 16 vCPUs (AMD EPYC).", "relaxation of the lowest candidates by B3LYP-D4 in C-PCM water, in PySCF, 3 runs (32 atoms): 393 to 1,175 s each on 16 vCPUs (AMD EPYC, Intel Xeon).", "vibrations by B3LYP-D4 in C-PCM water, in PySCF, 5 runs (32 atoms): 1,035 to 1,671 s each on 32 vCPUs (AMD EPYC).", "search by a learned potential (OrbMol-v2) plus a model of solvation, 3 runs (14 to 18 atoms): 100 to 634 s each on 16 vCPUs (AMD EPYC, Intel Xeon).", "relaxation of the lowest candidates by B3LYP-D4 in C-PCM water, in PySCF, 5 runs (8 to 18 atoms): 30 to 246 s each on 4 vCPUs (AMD EPYC).", "vibrations by B3LYP-D4 in C-PCM water, in PySCF, 3 runs (8 to 14 atoms): 50 to 393 s each on 4 vCPUs (AMD EPYC).", "vibrations by B3LYP-D4 in C-PCM water, in PySCF, 2 runs (15 to 18 atoms): 139 to 214 s each on 16 vCPUs (AMD EPYC, Intel Xeon).", "search by a learned potential (OrbMol-v2) plus a model of solvation, 2 runs (8 to 9 atoms): 22 to 279 s each on 4 vCPUs (AMD EPYC).", "def2-TZVPD single points in PySCF, in four functionals in SMD water, and in ωB97M-V also in C-PCM and a vacuum, 5 runs (32 atoms): 689 to 1,320 s each on 8 vCPUs (AMD EPYC, Intel Xeon).", "def2-TZVPD single points in PySCF, in four functionals in SMD water, and in ωB97M-V also in C-PCM and a vacuum, 5 runs (8 to 18 atoms): 44 to 325 s each on 4 vCPUs (AMD EPYC)."]}